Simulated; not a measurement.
{"formula": "Sc2FeGe2", "space_group": "Pbam", "property": "electric field gradients and quadrupole couplings", "method": {"name": "r²SCAN", "program": "dft", "known_error": "In our tests on 74 crystals, none a known magnet or with a U, 83 quadrupole couplings lay typically 10% from the measured ones, but small ones can be far off, and in four salts with nearly degenerate d orbitals Fe's Mössbauer splittings were mostly 1.6 to 3 times too large."}, "notes": ["The gradients are for atoms at rest. Vzz is the tensor's principal value of largest size. A coupling is the size of eQVzz/h, for the isotope's tabulated quadrupole moment Q (Stone, IAEA, INDC(NDS)-0833, 2021).", "The gradients are those of the magnetic state, whose order, uneven filling of the orbitals or slight distortion can give a site a gradient or an asymmetry that the structure's symmetry forbids. Where it makes a site's atoms differ, the largest is given. An NQR line leaves out the hyperfine field of that order, which would split it.", "The remaining notes are on the crystal's structure and ground state.", "r²SCAN puts the magnetic metals Cr, Fe and Co too low in energy beside many of their compounds, so one that has been made can seem unstable, most of all where that element is among its competing phases.", "r²SCAN can give a metal moments that are too large, or that the real one lacks, and can choose the wrong order."], "caution": "Some of these results are doubtful; see the notes after them.", "values": {"sites": {"Sc": {"Vzz_1e21_V_per_m2": -0.72, "asymmetry": 0.11, "Vzz_axis": "at 49° to its shortest bond (to Ge)", "isotope": "45Sc", "quadrupole_coupling_size_MHz": 3.84, "highest_NQR_line_MHz": 0.822}, "Fe": {"Vzz_1e21_V_per_m2": -5.82, "asymmetry": 0.24}, "Ge": {"Vzz_1e21_V_per_m2": 8.58, "asymmetry": 0.86, "isotope": "73Ge", "quadrupole_coupling_size_MHz": 40.6, "highest_NQR_line_MHz": 6.35}}}, "structure": {"cell": {"a": 6.425, "b": 6.624, "c": 4.091}, "sites": [["Sc", "4g", 0.1933, 0.35, 0], ["Fe", "2b", 0, 0, 0.5], ["Ge", "4h", 0.1344, 0.6411, 0.5]], "relaxed_in": "r²SCAN", "starting_structure": "a calculated one from the Alexandria database"}, "ground_state": {"method": "r²SCAN", "program": "dft", "energy_above_hull_meV_per_atom": 74, "magnetic_order": "antiferromagnetic"}, "notes_on_the_results": {"notes": ["Among the atoms of Sc, Vzz lies along 2 different directions.", "At Fe and Ge, a coarser mesh of k-points may change the gradient by up to a quarter, or by 0.04 × 10²¹ V/m² where it is small.", "Where the asymmetry is near 1, Vzz's sign and axis say little.", "The remaining notes are on the crystal's structure and ground state.", "The crystal's relaxation began in space group P4/mbm with 10 atoms in the primitive cell, and didn't keep that symmetry.", "Another structure of this formula, one built by analogy with a form of Sc₂FeSi₂, in space group C2/m, lies 30 meV per atom below the crystal.", "The pattern of the opposed spins is in doubt, since the order that was lowest in rougher runs seems to lack a change of structure by which the ground state gained.", "Against the structure on which the magnetic orders were first compared, the lowest one's relaxation strains the crystal by up to 2.4% and shifts atoms by up to 0.20 Å."]}, "run_times": {"this_property": ["r²SCAN single point with electric field gradients, 2 runs (20 atoms, spin-polarised): 79 s (252 k-points) and 2.7 min (576 k-points) on 16 vCPUs (AMD EPYC)."]}}